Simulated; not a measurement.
{"formula": "BaTiO3", "space_group": "P4mm", "property": "a dopant's or impurity's charge states, levels and formation energy", "of": {"defect": "interstitial As"}, "series": ["Guests between the atoms in BaTiO3 (P4mm)", "As between the atoms in different crystals"], "results": {"r²SCAN": {"method": {"name": "r²SCAN supercell at one k-point, searched from several starting structures in PBEsol, corrected for its size, and set against HSE06's band edges, with the energies of the states that are stable or nearly so from a larger supercell of 130 atoms", "program": "VASP 6.6.1 for the supercells and the alignment of the band edges, and our DFT code for the host's permittivities, gap in HSE06 and competing phases, with our own scripts for the search, the relaxations and the size correction", "known_error": "As it's run here, against 10 measured levels of interstitials (all in Si or Ge), this method was 0.08 eV off on average, or 7% of the gap (18% at worst), where guessing mid-gap is 27% off. Any that it didn't find in the gap (2) count as at its edge. That passed our mark. The tests of the method as it's run here weren't blind: the calculation, and our rules for which values count, were refined after results on those cases had been seen, though nothing was fitted to them. Formation energies were checked only for 8 interstitial 3d metals in Si, and were 0.43 eV (16%) from measured ones on average, and mostly too low.", "formation_energies": "They are VASP's, all lowered by 0.53 eV, which is our DFT code's difference from it on single points at a charge of +3, each with its own elements. That is because VASP's PAW files here are lighter. At a charge of +5 the shifted energy still lies about 0.18 eV above our DFT code's. The codes' difference can change with the guest's valence and bonds, so at another charge most of that shift may not apply."}, "values": {"host_band_gap_in_HSE06_eV": 3.31, "stable_charges": [5, 4, 3, -1], "transition_levels": [{"charges": "+5/+4", "above_valence_band_eV": 1.08, "below_conduction_band_eV": 2.23}, {"charges": "+4/+3", "above_valence_band_eV": 1.31, "below_conduction_band_eV": 1.99}, {"charges": "+3/-1", "above_valence_band_eV": 2.92, "below_conduction_band_eV": 0.39}], "formation_energy_with_fermi_level_at_valence_band_top_eV": {"+5": -3.89, "+4": -2.81, "+3": -1.5, "+1": 4.6, "0": 7.61, "-1": 10.17}, "formation_energy_with_fermi_level_in_mid_gap_eV": 3.46, "growth_for_these_energies": {"favours_the_defect": "most", "chemical_potentials_from_elements_at_0_K_eV": {"As": 0.0}, "in_equilibrium_with": ["elemental As"]}, "unpaired_electrons": {"+5": 0, "+4": 1, "+3": 0, "-1": 0}, "capture_of_a_carrier": {"charge_before": 4, "captures": "electron", "zero_phonon_line_eV": 1.99, "relaxation_energy_eV": 1.17, "mean_phonon_energy_meV": 68, "huang_rhys_factor": 17.3, "classical_barrier_to_nonradiative_capture_eV": 0.14, "emission_peak_if_radiative_eV": 0.82, "emission_width_at_300_K_eV": 0.71}}, "bader_charges": {"method": "Bader's partition of r²SCAN's density in our DFT code, on VASP's structures and spins, in units of e. They are usually much smaller than formal charges.", "by_the_cell's_charge": {"+5": {"guest": 2.51, "nearest_neighbours": [{"element": "O", "count": 4, "mean_charge": -1.2, "in_the_perfect_crystal": -1.3}]}, "+4": {"guest": 2.08, "nearest_neighbours": [{"element": "O", "count": 4, "mean_charge": -1.24, "in_the_perfect_crystal": -1.3}]}, "+3": {"guest": 1.67, "nearest_neighbours": [{"element": "O", "count": 4, "mean_charge": -1.28, "in_the_perfect_crystal": -1.3}]}, "−1": {"guest": -0.16, "nearest_neighbours": [{"element": "O", "count": 1, "mean_charge": -1.18, "in_the_perfect_crystal": -1.27}]}}}, "second_code": {"method": "Our DFT code repeated the stable states in r²SCAN as single points on VASP's structures and spins, with its own PAW files and its own energies of the elements. It then searched each for a lower electronic state, with the spin free and the atoms held. The structures, the band edges, any change in a larger supercell and any hydrogen-like estimate are taken from the first calculation, so those aren't checked.", "levels_above_valence_band": {"(+5/+4)": {"VASP_eV": 1.08, "dft_eV": 1.2, "difference_as_percent_of_the_gap": 3.6}, "(+4/+3)": {"VASP_eV": 1.31, "dft_eV": 1.37, "difference_as_percent_of_the_gap": 1.8}, "(+3/−1)": {"VASP_eV": 2.92, "dft_eV": 2.96, "difference_as_percent_of_the_gap": 1.1}}, "formation_energy_from_the_elements_in_mid_gap": {"dft_eV": 3.46, "difference_as_percent": -13.4}, "search_by_charge": {"+5": "It found no state more than 0.05 eV lower.", "+4": "It found no state more than 0.05 eV lower.", "+3": "It found no state more than 0.05 eV lower.", "−1": "It found no state more than 0.05 eV lower."}}, "g0w0": {"method": "Our DFT code ran G₀W₀ from r²SCAN, without spin–orbit coupling, on the host's own cell, with a k-mesh of 4×4×4, and on the defect's closed shells, with the supercell's 60 sites and one k-point. A closed shell's quasiparticle gives the level with the atoms held, and our own code corrects that for the cell's size, taking its charge as a point. VASP's energy of the relaxation that follows is added where an electron leaves, and subtracted where one arrives. A level that takes several electrons at once is the mean of its steps. These levels weren't converged in the cell's size or checked against measurements, and a d or f level can depend strongly on the functional from which G₀W₀ starts.", "host's_gap_eV": 3.32, "levels": {"(+5/+4)": {"r²SCAN's_level_as_percent_of_HSE06's_gap": 33, "G₀W₀'s_level_above_its_valence_band_eV": 1.0, "as_percent_of_its_gap": 30, "steps": [{"from_charge": 5, "to_charge": 4, "G₀W₀'s_level_with_the_atoms_held_eV": 2.65, "r²SCAN's_relaxation_energy_eV": 1.63, "change_in_a_larger_supercell_eV": -0.02}]}, "(+4/+3)": {"r²SCAN's_level_as_percent_of_HSE06's_gap": 40, "G₀W₀'s_level_above_its_valence_band_eV": 1.04, "as_percent_of_its_gap": 31, "steps": [{"from_charge": 3, "to_charge": 4, "G₀W₀'s_level_with_the_atoms_held_eV": 0.3, "r²SCAN's_relaxation_energy_eV": 0.82, "change_in_a_larger_supercell_eV": -0.09}]}}}}, "HSE06": {"method": {"name": "HSE06 supercell at one k-point, with the atoms relaxed from where r²SCAN left them after a search in PBEsol, and corrected for its size, with r²SCAN's changes of energy in a larger supercell of 130 atoms", "program": "Our DFT code, after the semilocal runs in VASP 6.6.1, with our own scripts for the search, the relaxations and the size correction", "known_error": "As it's run here, against 9 measured levels of interstitials (all in Si or Ge), this method was 0.13 eV off on average, or 12% of the gap (28% at worst), where guessing mid-gap is 26% off. Any that it didn't find in the gap (2) count as at its edge. That missed our pass mark, since it lacked over a fifth of the levels. It gave no value for 1 more. The tests of the method as it's run here weren't blind: the calculation, and our rules for which values count, were refined after results on those cases had been seen, though nothing was fitted to them."}, "values": {"host_band_gap_eV": 3.35, "stable_charges": [5, 4, 3, -1], "transition_levels": [{"charges": "+5/+4", "above_valence_band_eV": 1.12, "below_conduction_band_eV": 2.23}, {"charges": "+4/+3", "above_valence_band_eV": 1.23, "below_conduction_band_eV": 2.12}, {"charges": "+3/-1", "above_valence_band_eV": 3.01, "below_conduction_band_eV": 0.33}], "capture_of_a_carrier": {"charge_before": 4, "captures": "electron", "zero_phonon_line_eV": 2.12, "relaxation_energy_eV": 1.42, "mean_phonon_energy_meV": 71, "huang_rhys_factor": 20.1, "classical_barrier_to_nonradiative_capture_eV": 0.09, "emission_peak_if_radiative_eV": null, "emission_width_at_300_K_eV": null}}}, "DD-RSH-CAM": {"method": {"name": "DD-RSH-CAM supercell at one k-point, with the atoms relaxed from where r²SCAN left them after a search in PBEsol, and corrected for its size, with r²SCAN's changes of energy in a larger supercell of 130 atoms", "program": "Our DFT code, after the semilocal runs in VASP 6.6.1, with our own scripts for the search, the relaxations and the size correction", "known_error": "As it's run here, against 9 measured levels of interstitials (all in Si or Ge), this method was 0.23 eV off on average, or 20% of the gap (54% at worst), and mostly too high, where guessing mid-gap is 26% off. Any that it didn't find in the gap (2) count as at its edge. That missed our pass mark, since it lacked over a fifth of the levels. It gave no value for 1 more. The tests of the method as it's run here weren't blind: the calculation, and our rules for which values count, were refined after results on those cases had been seen, though nothing was fitted to them."}, "values": {"stable_charges": null, "transition_levels": null}}}, "formation_energy_from_the_elements_in_mid_gap": {"about": "The guest comes from its element at 0 K, and any atom that it replaces returns to its own, so no compound limits their chemical potentials. The Fermi level is in the middle of HSE06's gap, and each method has its own lowest charge there. The elements have r²SCAN's structures and magnetic orders in each method, but for weak moments and moves worth under 0.05 eV, and any change that r²SCAN found in a larger supercell is added in each. Unless it's noted otherwise, the r²SCAN and rev-vdW-DF2 values are VASP's, shifted by our DFT code's difference from it on single points in r²SCAN. The HSE06 value comes from the same code and supercells as its levels, with no dispersion forces. The rev-vdW-DF2 value comes from single points in VASP on r²SCAN's structures and spins, at each charge within 0.5 eV of the lowest in r²SCAN. HSE06's and rev-vdW-DF2's formation energies haven't been checked against measurements. The shift of VASP's values is 0.53 eV downwards.", "r²SCAN": {"program": "VASP, shifted towards our DFT code", "charge": 3, "energy_eV": 3.46}, "HSE06": {"program": "our DFT code", "charge": 3, "energy_eV": 3.12, "by_charge_with_fermi_level_at_valence_band_top_eV": {"+5": -4.25, "+4": -3.13, "+3": -1.9, "−1": 10.16}}, "rev-vdW-DF2": {"program": "VASP, shifted towards our DFT code", "charge": 3, "energy_eV": 3.37}, "agreement": {"on_the_sign": "they agree", "spread_eV": 0.34, "spread_as_percent_of_the_mean_size": 10}}, "explaining_quantities": {"about": "These are for the first supercell, and the charges that came out stable, except those whose energy is only an estimate. Each functional relaxes from the last one's structure, and stops once it's predicted to gain under 8 meV more (16 in r²SCAN, after its first step), so distances may be a few hundredths of an Å off its own minimum, or still the last one's. One k-point can split bonds that should be equal, by as much as 6% for a soft centre in a narrow gap, and so a splitting of that size doesn't show a real distortion. A guest's move off its site may be false too. Orbitals are Kohn–Sham ones at the supercell's one k-point, which misses the band edges, and count from that functional's own valence-band top with no correction for the cell's charge, so they aren't transition levels. The nearest atoms needn't all be bonded.", "host_band_edges_on_r²SCAN's_structure_with_the_mean_potentials_aligned": {"r²SCAN": {"valence_band_top_eV": 0.0, "conduction_band_bottom_eV": 2.18}, "HSE06": {"valence_band_top_eV": -0.72, "conduction_band_bottom_eV": 2.58}}, "r²SCAN": {"moments_and_shares": "within VASP's atomic spheres", "by_charge": {"+5": {"nearest_atoms_Å": {"O": [1.74, 1.74, 1.74, 1.74]}, "largest_move_of_a_host_atom_Å": 0.65, "the_cell's_moment_μB": 0, "highest_filled_orbital": {"eV": -0.51, "percent_on_the_guest": 0}, "lowest_empty_orbital": {"eV": 1.61, "percent_on_the_guest": 29}}, "+4": {"nearest_atoms_Å": {"O": [1.81, 1.82, 1.82, 1.82]}, "largest_move_of_a_host_atom_Å": 0.73, "the_cell's_moment_μB": 1, "moment_on_the_guest_μB": 0.27, "highest_filled_orbital": {"eV": 0.27, "percent_on_the_guest": 26}, "lowest_empty_orbital": {"eV": 1.41, "percent_on_the_guest": 31}}, "+3": {"nearest_atoms_Å": {"O": [1.9, 1.9, 1.91, 1.91]}, "largest_move_of_a_host_atom_Å": 0.87, "the_cell's_moment_μB": 0, "highest_filled_orbital": {"eV": 0.51, "percent_on_the_guest": 26}, "lowest_empty_orbital": {"eV": 2.42, "percent_on_the_guest": 0}}, "-1": {"nearest_atoms_Å": {"O": [1.76, 2.67], "Ti": [2.31, 2.4]}, "largest_move_of_a_host_atom_Å": 1.43, "the_cell's_moment_μB": 0, "highest_filled_orbital": {"eV": 1.51, "percent_on_the_guest": 37}, "lowest_empty_orbital": {"eV": 2.59, "percent_on_the_guest": 0}}}}, "HSE06": {"moments_and_shares": "Hirshfeld's and Voronoi's, in our DFT code", "by_charge": {"+5": {"nearest_atoms_Å": {"O": [1.72, 1.72, 1.72, 1.72]}, "largest_move_of_a_host_atom_Å": 0.7, "the_cell's_moment_μB": 0, "highest_filled_orbital": {"eV": -0.56, "percent_on_the_guest": 0}, "lowest_empty_orbital": {"eV": 2.88, "percent_on_the_guest": 35}}, "+4": {"nearest_atoms_Å": {"O": [1.8, 1.8, 1.8, 1.8]}, "largest_move_of_a_host_atom_Å": 0.73, "the_cell's_moment_μB": 1, "moment_on_the_guest_μB": 0.35, "highest_filled_orbital": {"eV": 0.57, "percent_on_the_guest": 30}, "lowest_empty_orbital": {"eV": 2.59, "percent_on_the_guest": 35}}, "+3": {"nearest_atoms_Å": {"O": [1.88, 1.88, 1.88, 1.89]}, "largest_move_of_a_host_atom_Å": 0.88, "the_cell's_moment_μB": 0, "highest_filled_orbital": {"eV": 0.84, "percent_on_the_guest": 32}, "lowest_empty_orbital": {"eV": 3.66, "percent_on_the_guest": 0}}, "-1": {"nearest_atoms_Å": {"O": [1.76, 2.69], "Ti": [2.34, 2.41]}, "largest_move_of_a_host_atom_Å": 1.43, "the_cell's_moment_μB": 0, "highest_filled_orbital": {"eV": 1.91, "percent_on_the_guest": 47}, "lowest_empty_orbital": {"eV": 3.89, "percent_on_the_guest": 0}}}}, "DD-RSH-CAM": {"moments_and_shares": "Hirshfeld's and Voronoi's, in our DFT code", "by_charge": {"+5": {"is_settled": false, "nearest_atoms_Å": {"O": [1.71, 1.71, 1.71, 1.71]}, "largest_move_of_a_host_atom_Å": 0.7, "the_cell's_moment_μB": 0, "highest_filled_orbital": {"eV": -0.55, "percent_on_the_guest": 0}, "lowest_empty_orbital": {"eV": 3.74, "percent_on_the_guest": 37}}, "+4": {"is_settled": false, "nearest_atoms_Å": {"O": [1.78, 1.78, 1.78, 1.78]}, "largest_move_of_a_host_atom_Å": 0.73, "the_cell's_moment_μB": 1, "moment_on_the_guest_μB": 0.36, "highest_filled_orbital": {"eV": 0.78, "percent_on_the_guest": 33}, "lowest_empty_orbital": {"eV": 3.58, "percent_on_the_guest": 37}}, "+3": {"is_settled": false, "nearest_atoms_Å": {"O": [1.87, 1.87, 1.87, 1.89]}, "largest_move_of_a_host_atom_Å": 0.9, "the_cell's_moment_μB": 0, "highest_filled_orbital": {"eV": 1.05, "percent_on_the_guest": 35}, "lowest_empty_orbital": {"eV": 4.63, "percent_on_the_guest": 0}}, "-1": {"is_settled": false, "nearest_atoms_Å": {"O": [1.75, 2.7], "Ti": [2.36, 2.42]}, "largest_move_of_a_host_atom_Å": 1.41, "the_cell's_moment_μB": 0, "highest_filled_orbital": {"eV": 2.25, "percent_on_the_guest": 49}, "lowest_empty_orbital": {"eV": 4.89, "percent_on_the_guest": 0}}}}}, "structure": {"host": {"relaxed_in": "r²SCAN", "relaxed_by": "our DFT code", "cell": {"a": 3.972, "c": 4.113}, "sites": [["Ba", "1a", 0, 0, 0], ["Ti", "1b", 0.5, 0.5, 0.4818], ["O", "1b", 0.5, 0.5, 0.0394], ["O", "2c", 0.5, 0, 0.5223]], "starting_structure": "a measured one from the Crystallography Open Database"}, "defect_in_r²SCAN": {"supercell_vectors_Å": [[-3.972, -7.944, -4.113], [3.972, -7.944, 4.113], [-7.944, 3.972, 4.113]], "the_16_nearest_atoms_from_the_guest_by_charge_Å": {"+5": [["O", 0.0, 1.74, 0.04], ["O", 0.0, -1.74, 0.02], ["O", 1.74, 0.0, 0.04], ["O", -1.74, 0.0, 0.02], ["Ba", 0.01, 0.02, 2.61], ["Ba", -0.03, -0.02, -2.67], ["Ti", 2.12, 2.13, -0.17], ["Ti", -2.13, -2.13, -0.18], ["Ti", 2.13, -2.13, -0.18], ["Ti", -2.14, 2.12, -0.17], ["O", 1.93, 1.94, -1.96], ["O", -1.97, 1.97, -1.97], ["O", 1.96, -1.96, -1.99], ["O", -1.97, -1.97, -1.98], ["O", -1.95, -1.95, 2.09], ["O", -1.98, 1.97, 2.14]], "+4": [["O", 0.0, 1.77, 0.39], ["O", 0.01, -1.78, 0.35], ["O", -1.78, -0.01, 0.36], ["O", 1.78, -0.01, 0.37], ["Ba", -0.03, -0.04, -2.66], ["Ba", 0.03, 0.02, 2.74], ["Ti", 2.09, 2.09, 0.07], ["Ti", -2.12, 2.09, 0.08], ["Ti", -2.1, -2.11, 0.07], ["Ti", 2.1, -2.11, 0.06], ["O", 1.91, 1.92, -1.73], ["O", -1.95, 1.94, -1.73], ["O", -1.94, -1.96, -1.75], ["O", 1.94, -1.96, -1.75], ["O", -1.97, -1.98, 2.31], ["O", -2.01, 1.99, 2.38]], "+3": [["O", 0.01, 1.81, 0.59], ["O", -1.81, -0.01, 0.57], ["O", 0.02, -1.82, 0.56], ["O", 1.83, -0.01, 0.56], ["Ba", -0.02, -0.04, -2.64], ["Ba", 0.05, 0.02, 2.8], ["Ti", 2.07, 2.06, 0.22], ["Ti", -2.07, 2.05, 0.25], ["Ti", -2.06, -2.08, 0.23], ["Ti", 2.07, -2.08, 0.21], ["O", 1.91, 1.9, -1.59], ["O", -1.93, 1.92, -1.57], ["O", -1.92, -1.95, -1.59], ["O", 1.94, -1.95, -1.6], ["O", -1.97, -1.99, 2.46], ["O", -2.02, 2.0, 2.54]], "-1": [["O", -0.02, 1.56, 0.82], ["Ti", -0.01, 0.35, -2.29], ["Ti", 0.0, 0.47, 2.36], ["O", -0.01, -1.7, -2.06], ["Ba", 2.18, -1.84, 0.05], ["Ba", -2.19, -1.85, 0.04], ["O", -0.01, -1.77, 2.32], ["O", -0.03, 2.21, -2.01], ["O", 2.03, 0.31, -2.19], ["O", 1.96, 0.31, 2.28], ["O", -2.07, 0.28, -2.19], ["O", -2.02, 0.33, 2.25], ["Ba", -2.18, 2.31, -0.05], ["Ba", 2.16, 2.34, 0.0], ["O", 0.0, -3.6, 0.13], ["O", -0.02, 2.45, 2.82]]}}}, "notes": {"on all the methods": ["By its imaginary polar vibration the perfect crystal would distort at 0 K, and these numbers are for the undistorted form.", "Charges from +5 to −3 were calculated, in a supercell of 60 atoms whose images lie 9.8 Å apart. There, at one mean-value k-point, away from Γ, VASP relaxed 126 defect structures with PBEsol, and then, with r²SCAN, the best at each charge that the defect held. A relaxation stops, often at its first step in the second functional, once it is predicted to gain under 4 meV more in the first or 8 meV in the second (16 after its first step), and that gain is counted. One that runs out of steps may have up to 50 meV left. The size correction (after Kumagai and Oba) uses a static permittivity taken as 21 to over 200 by axis. In our DFT code's perturbation theory with r²SCAN a polar vibration is imaginary, at 130i cm⁻¹, so the crystal has no static permittivity of its own, and that vibration is taken as real and very soft. Of the structures in PBEsol, 72 began from random places, at charges of +5, +4, +3, +1, 0 and −1, and twelve of these came to no usable end. Where PBEsol left other forms near the best there, the lowest few were relaxed in r²SCAN too. Last, nine in PBEsol began from the best structure of a nearby charge. That stage, with its finds carried to nearby charges, lowered the first supercell's own state by 0.07 eV at +1.", "Only its likeliest places and some random ones were calculated, so a lower one may have been missed.", "A guest that takes a host atom's site, and leaves that atom between the others, can count as this defect too, but the search often misses such forms. The values aren't compared with those of the two as separate defects, which may cost less.", "Every value leaves out spin–orbit coupling, which in r²SCAN hardly changes the host's gap.", "The host was relaxed with its symmetry kept. On a coarser k-mesh that both codes took, VASP's gap with the supercell's PAW files differs from our DFT code's in HSE06 by −0.095 eV (−2.9%), and in DD-RSH-CAM by −0.104 eV (−2.4%). The conduction-band bottom is set by our DFT code's gap, so depths below it from VASP's cells would change by as much against VASP's own.", "DD-RSH-CAM's share of exact exchange comes from the electronic permittivity in r²SCAN, and wasn't made self-consistent. Fitted to the screening in the random-phase approximation on r²SCAN's bands, its inverse range is 1.45 Å⁻¹.", "The search can still miss a lower structure. In 91 settled defects of a random sample, twelve further random starting structures at each charge that they held lowered the least energy at some Fermi level by over 0.1 eV in 11, in r²SCAN's first supercell. The median of those falls was 0.4 eV (17% of the gap), and the largest 1.9 eV. Counting unstable charges too, 27 of 424 states fell by over 0.1 eV. This record's values include no such further random structures.", "At a charge of +1, the stage with random starts replaced the search's earlier state, for a gain of under 0.5 eV. That earlier state didn't go on to any larger supercell or hybrid, where it could be the lower. ", "To scale any error here, 0.1 eV is 3% of this crystal's gap in HSE06. The tests and other runs of ours that the methods' notes cite mostly used earlier builds of the programs."], "on r²SCAN": ["Aligned by the mean electrostatic potential, HSE06's valence-band top lies 0.73 eV below r²SCAN's, and its conduction-band bottom 0.40 eV above r²SCAN's, whose gap is 2.18 eV with the supercell's settings. Unless it is said below, a deep level stays put while those edges move, so its depth changes by that edge's shift.", "With r²SCAN, VASP also relaxed the states that are stable or nearly so in a larger supercell, of 130 atoms whose images lie 12.6 Å apart, and corrected them likewise. That changed their energies by −0.02 eV at +5, −0.05 eV at +4, −0.13 eV at +3, −0.16 eV at +2 with the electron trapped, −0.25 eV at +1, −0.16 eV at 0 and −0.17 eV at −1. One more state was run in that cell, but at a charge of +2, a carrier that was held in the first cell didn't stay localised there by our test, which can be too strict, so its energy is less sure. The results include those changes, while the structures and the relaxation that follows a capture are the first cell's. Any other charge takes the change of the nearest one that was repeated without a trapped carrier. Counting from the valence-band top, the first cell alone gave (+5/+4) at 1.10 eV; (+4/+3) at 1.40 eV; (+3/−1) at 2.93 eV. A still larger cell might move the formation energy by up to as much again, either way.", "The level (+3/−1) takes more than one electron at once (negative U), and there the charge +2 lies 0.19 eV higher with its electron self-trapped (and its self-interaction taken out), +1 lies 0.27 eV higher and 0 lies 0.35 eV higher.", "At a charge of −1, it has 1 O at 1.76 Å, and one O atom has moved 1.4 Å away from it. At a charge of +3, it has 4 O at 1.91 Å, and one Ba atom has moved 0.9 Å away from it. At a charge of +4, with one unpaired electron and 45% of the atoms' spin on one As and one Ba, it has 4 O at 1.82 Å, and 2 Ba atoms have moved 0.6 to 0.7 Å away from it. At a charge of +5, it has 4 O at 1.74 Å.", "At a charge of +1 it or the atoms near it can rearrange, but the best such structure that was found misses being stable by 0.27 eV where it comes nearest: it has 2 O at 1.79 to 1.87 Å, and one Ti atom has moved 0.8 Å away from it.", "At a charge of +4 the defect can capture an electron from the conduction-band bottom, which frees 1.99 eV. The atoms then move, by 2.5 amu^½ Å in mass-weighted distance, and give 1.17 eV to phonons, so the emission peaks at 0.82 eV. Of that relaxation, 0.49 eV is the correction for the cell's size, mostly for the ions' polarisation beyond it. The motion and its forces are only those within the cell. By the forces that set off that motion, the phonons' mean energy is 68 meV, and so the Huang–Rhys factor is 17. That makes the band 0.66 eV wide at half its height in the cold, and 0.71 eV at 300 K. The two states' parabolas cross 0.14 eV up, which is the classical barrier to capture without light. Any error in HSE06's gap passes into these energies. Stiff modes rule the phonons' mean energy, so the Huang–Rhys factor is a lower bound. In our tests of an earlier version of this method in GaN, emission peaks were 0.15 to 0.9 eV too low, or 4 to 26% of its gap.", "At a charge of +5 the correction for the cell's size is 1.8 eV. It takes the charge as a point, and hasn't been tested here at so high a charge, so what rests on that state is less sure than usual.", "With the Fermi level at the valence-band top, the formation energy is 1.61 eV at a charge of +2. By these runs that charge is never stable.", "With the Fermi level less than 0.78 eV above the valence-band top its energy is below zero, so it would form until it had pushed the Fermi level back.", "The size correction reaches 1.8 eV in the first supercell, so the energy at a charge of +5 is less sure. The charge +4 is stable by only 0.12 eV, which is within this method's error, so it may not be stable at all. In such a compound of Ti, HSE06's gap may be too wide as well as too narrow, and the levels' depths err with it. The edges' error also passes into the formation energies of charged states, and of those with a shallow or localised carrier.", "The chemical potentials rest on energies at 0 K in r²SCAN, by our DFT code, of the elements, the host and any competing phases, each relaxed within its symmetry and searched for lower magnetic states in small cells. Those phases were picked from lists of known and predicted crystals by earlier calculations and learned potentials' estimates, so one may have been missed. Unmeasured cells that seem to be only the host with a little of the guest weren't counted.", "Only the nearest neighbours are listed, so longer bonds may be left out."], "on HSE06": ["Our DFT code then relaxed the perfect cell and eight of the defect's structures in HSE06, on the same lattice. The perfect cell's atoms moved by up to 0.03 Å, which gained 0.16 eV, and the defect's structures were given the same moves beforehand. The valence-band top and the gap of 3.35 eV are HSE06's by our DFT code for the crystal's own cell, whose atoms were relaxed likewise, but on a k-mesh and with its symmetry kept. That widened the gap by 0.04 eV.", "At each structure's end our DFT code searched for a lower electronic state, with the net spin free. The atoms were held in that search, so it can miss a state that is lower only once they have moved. For the states that count it found none more than 0.03 eV lower.", "With r²SCAN, VASP also relaxed the states that are stable or nearly so in a larger supercell, of 130 atoms whose images lie 12.6 Å apart, and corrected them likewise. That changed their energies by −0.02 eV at +5, −0.05 eV at +4, −0.13 eV at +3, −0.16 eV at +2, −0.25 eV at +1, −0.16 eV at 0 and −0.17 eV at −1. One more state was run in that cell, but at a charge of +2, a carrier that was held in the first cell didn't stay localised there by our test, which can be too strict, so its energy is less sure. HSE06 wasn't run in that cell, and its energies at those charges are given the same changes. Any other charge takes the change of the nearest one that was repeated without a trapped carrier. Where its own electron is spread and not trapped, that state takes the change of the one without it.", "As the Fermi level rises through the gap, the defect's charge goes from +5 to +4, then +3, then −1. (+5/+4) lies 1.12 eV above the valence-band top and 2.23 eV below the conduction-band bottom. (+4/+3) lies 1.23 eV above the valence-band top and 2.12 eV below the conduction-band bottom. (+3/−1) lies 3.01 eV above the valence-band top and 0.33 eV below the conduction-band bottom. It takes more than one electron at once (negative U), and there the charge +2 lies 0.32 eV higher by a hydrogen-like estimate, +1 lies 0.23 eV higher and 0 lies 0.47 eV higher.", "Counting from the valence-band top, the study from r²SCAN's energies, in HSE06's gap of 3.31 eV on r²SCAN's structure, has (+5/+4) at 1.08 eV; (+4/+3) at 1.31 eV; (+3/−1) at 2.92 eV.", "At a charge of −1, it has 1 O at 1.76 Å, and one O atom has moved 1.4 Å away from it. At a charge of +3, it has 4 O at 1.88 Å, and one Ba atom has moved 0.9 Å away from it. At a charge of +4, with one unpaired electron and 49% of the atoms' spin on one As and one Ba, it has 4 O at 1.80 Å, and 2 Ba atoms have moved 0.6 to 0.7 Å away from it. At a charge of +5, it has 4 O at 1.72 Å, and one Ba atom has moved 0.7 Å away from it.", "At a charge of +1 it can rearrange, but the best such structure that was found misses being stable by 0.23 eV where it comes nearest: it has 2 O at 1.78 to 1.85 Å, and one Ti atom has moved 0.8 Å away from it.", "The defect's own relaxation in HSE06 gained 0.10 eV at +5, 0.08 eV at +4, 0.07 eV at +3, 0.04 eV at +2, 0.13 eV at +1, 0.11 eV at 0 and 0.14 eV at −1.", "At a charge of +4 the defect can capture an electron from the conduction-band bottom, which frees 2.12 eV. The atoms then move, by 2.8 amu^½ Å in mass-weighted distance, and give 1.42 eV to phonons, so the emission peaks at 0.70 eV. Of that relaxation, 0.56 eV is the correction for the cell's size, mostly for the ions' polarisation beyond it. The motion and its forces are only those within the cell. By the forces that set off that motion, the phonons' mean energy is 71 meV, and so the Huang–Rhys factor is 20. That makes the band 0.75 eV wide at half its height in the cold, and 0.80 eV at 300 K. The two states' parabolas cross 0.09 eV up, which is the classical barrier to capture without light. Any error in HSE06's gap passes into these energies. Stiff modes rule the phonons' mean energy, so the Huang–Rhys factor is a lower bound. By these energies so much of what the capture frees goes to phonons that it would hardly give light, so its peak and width are only for information. This hybrid's light, as it's calculated here, wasn't checked against measurement.", "At a charge of +5 the correction for the cell's size is 0.3 eV. It takes the charge as a point, and hasn't been tested here at so high a charge, so what rests on that state is less sure than usual.", "The charge +4 is stable by only 0.05 eV, which is within this method's error, so it may not be stable at all. In such a compound of Ti, HSE06's gap may be too wide as well as too narrow, and the levels' depths err with it.", "Only the nearest neighbours are listed, so longer bonds may be left out."], "on DD-RSH-CAM": ["Our DFT code then relaxed the perfect cell and eight of the defect's structures in DD-RSH-CAM, on the same lattice. The perfect cell's atoms moved by up to 0.04 Å, which gained 0.24 eV, and the defect's structures were given the same moves beforehand. The valence-band top and the gap of 4.31 eV are DD-RSH-CAM's by our DFT code for the crystal's own cell, whose atoms were relaxed likewise, but on a k-mesh and with its symmetry kept. That widened the gap by 0.05 eV. DD-RSH-CAM's share of exact exchange falls from 100% at short range to 18% at long range, which is the inverse of the crystal's electronic permittivity, and is half way between at 0.3 Å. Where a band edge is made of d levels whose shell isn't full, DD-RSH-CAM's gap can be far too wide: by 1 to 3 eV in the monoxides from MnO to NiO (Liu et al., 2020, J. Phys.: Condens. Matter 32, 015502). In our tests it is 0.7 eV too wide in TiO₂, whose shell is empty, and in LiCoO₂, whose cobalt has no moment, it is 6.5 eV where HSE06 gives 4.2.", "At each structure's end our DFT code searched for a lower electronic state, with the net spin free. The atoms were held in that search, so it can miss a state that is lower only once they have moved. For the states that count it found none more than 0.03 eV lower.", "With r²SCAN, VASP also relaxed the states that are stable or nearly so in a larger supercell, of 130 atoms whose images lie 12.6 Å apart, and corrected them likewise. That changed their energies by −0.02 eV at +5, −0.05 eV at +4, −0.13 eV at +3, −0.16 eV at +2, −0.25 eV at +1, −0.16 eV at 0 and −0.17 eV at −1. One more state was run in that cell, but at a charge of +2, a carrier that was held in the first cell didn't stay localised there by our test, which can be too strict, so its energy is less sure. DD-RSH-CAM wasn't run in that cell, and its energies at those charges are given the same changes. Any other charge takes the change of the nearest one that was repeated without a trapped carrier. Where its own electron is spread and not trapped, that state takes the change of the one without it.", "Its levels in DD-RSH-CAM aren't settled, since the perfect crystal itself gains 0.11 eV in that hybrid, on r²SCAN's lattice, by the distortion that the defect sets off.", "Counting from the valence-band top, the study from r²SCAN's energies, in HSE06's gap of 3.3 eV, has (+5/+4) at 1.08 eV; (+4/+3) at 1.31 eV; (+3/−1) at 2.92 eV. That puts (+5/+4) 2.23 eV, (+4/+3) 1.99 eV and (+3/−1) 0.39 eV below HSE06's conduction-band bottom.", "These further numbers aren't settled. By DD-RSH-CAM's own states, at +5, +4, +3, +2, +1, 0 and −1, (+5/+4) lies 1.63 eV above the valence-band top, (+4/+3) lies 1.88 eV above the valence-band top, (+3/−1) lies 0.75 eV below the conduction-band bottom and the metastable (+3/+2) lies 0.50 eV below the conduction-band bottom."]}, "run_times": ["HSE06 single point, with a search for lower states, in our DFT code, 2 runs (60 to 61 atoms): 88 to 219 s each on 8 vCPUs (AMD EPYC).", "HSE06 relaxation, with a search for lower states, in our DFT code, 9 runs (60 to 61 atoms): 163 to 4,304 s each on 8 vCPUs (AMD EPYC, Intel Xeon).", "HSE06 band edges of the host in our DFT code (5 atoms): 8 s on 16 vCPUs (AMD EPYC).", "HSE06 relaxation of the host's own cell in our DFT code (5 atoms): 14 s on 8 vCPUs (AMD EPYC).", "HSE06 band edges of the host in our DFT code (5 atoms): 40 s on 8 vCPUs (Intel Xeon).", "DD-RSH-CAM single point, with a search for lower states, in our DFT code (60 atoms): 339 s on 8 vCPUs (AMD EPYC).", "DD-RSH-CAM relaxation, with a search for lower states, in our DFT code, 10 runs (60 to 61 atoms): 299 to 3,290 s each on 8 vCPUs (AMD EPYC, Intel Xeon).", "DD-RSH-CAM band edges of the host in our DFT code (5 atoms): 9 s on 16 vCPUs (AMD EPYC).", "DD-RSH-CAM relaxation of the host's own cell in our DFT code (5 atoms): 21 s on 8 vCPUs (AMD EPYC).", "DD-RSH-CAM band edges of the host in our DFT code (5 atoms): 21 s on 8 vCPUs (AMD EPYC).", "HSE06 single point of a reference in our DFT code (2 atoms): 57 s on 8 vCPUs (AMD EPYC).", "r²SCAN single point, with a search for lower states, in our DFT code, 5 runs (60 to 61 atoms): 29 to 120 s each on 8 vCPUs (AMD EPYC, Intel Xeon).", "r²SCAN single point of a reference in our DFT code (2 atoms): 6 s on 8 vCPUs (AMD EPYC).", "G₀W₀ of the host in our DFT code (5 atoms): 9 s on 16 vCPUs (AMD EPYC).", "G₀W₀ of a doped supercell in our DFT code, 2 runs (61 atoms): 90 to 92 s each on 16 vCPUs (Intel Xeon)."]}